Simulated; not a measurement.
{"formula": "Ca3Pt2In2", "space_group": "Pbcm", "property": "electric field gradients and quadrupole couplings", "method": {"name": "r²SCAN", "program": "dft", "known_error": "These runs use's own PAW data, which differ from the ground state's."}, "notes": ["The gradients are for atoms at rest. Vzz is the tensor's principal value of largest size. A coupling is the size of eQVzz/h, for the isotope's tabulated quadrupole moment Q (Stone, IAEA, INDC(NDS)-0833, 2021). A site's number counts its element's sites in the structure's order.", "Spin–orbit coupling is left out, which can move the gradients at and beside Pt and In. In our tests it moved some heavy elements' by next to nothing, and Bi's in Bi₂Se₃ by over half.", "We haven't compared a gradient at Pt with measurement, so the known error doesn't cover it."], "caution": "Some of these results are doubtful; see the notes after them.", "values": {"sites": {"Ca1": {"Vzz_1e21_V_per_m2": 1.97, "asymmetry": 0.42, "isotope": "43Ca", "quadrupole_coupling_size_MHz": 1.94, "highest_NQR_line_MHz": 0.408}, "Ca2": {"Vzz_1e21_V_per_m2": -2.2, "asymmetry": 0.9, "isotope": "43Ca", "quadrupole_coupling_size_MHz": 2.17, "highest_NQR_line_MHz": 0.424}, "Pt": {"Vzz_1e21_V_per_m2": 27.1, "asymmetry": 0.47, "Vzz_axis": "at 90° to its shortest bond (to In)"}, "In1": {"Vzz_1e21_V_per_m2": -8.01, "asymmetry": 0.27, "isotope": "115In", "quadrupole_coupling_size_MHz": 149, "highest_NQR_line_MHz": 24.8}, "In2": {"Vzz_1e21_V_per_m2": 16.1, "asymmetry": 0.17, "isotope": "115In", "quadrupole_coupling_size_MHz": 301, "highest_NQR_line_MHz": 50.1}}}, "structure": {"cell": {"a": 5.905, "b": 8.1, "c": 14.46}, "sites": [["Ca", "4d", 0.1128, 0.2428, 0.25], ["Ca", "8e", 0.3441, 0.6026, 0.0931], ["Pt", "8e", 0.141, 0.5402, 0.5953], ["In", "4c", 0.1455, 0.25, 0], ["In", "4d", 0.3853, 0.8993, 0.25]], "relaxed_in": "r²SCAN", "starting_structure": "a guess, made by putting other elements into another crystal's structure, and relaxing or resizing it with learned potentials"}, "ground_state": {"method": "r²SCAN", "program": "dft", "energy_above_hull_meV_per_atom": 2, "magnetic_order": "none"}, "notes_on_the_results": {"notes": ["By Löwdin's projections in the DFT code, Pt's d orbitals hold 9.16 electrons, and dxy + dx²−y² − (dxz + dyz)/2 − dz² is −0.11, with z along the axis of Vzz. These counts move charge from anions to cations, so they compare only between sites with like neighbours, and to about 0.03 electron. A positive imbalance makes Vzz more positive, but uneven p orbitals, which aren't counted, often outweigh it.", "The gradient at Pt is what is left of large parts that cancel.", "At Ca1, Ca2, In1 and In2, a coarser mesh of k-points may change the gradient by up to a quarter, or by 0.04 × 10²¹ V/m² where it is small.", "Where the asymmetry is near 1, Vzz's sign and axis say little."]}, "run_times": {"this_property": ["r²SCAN single point with electric field gradients (28 atoms, 150 k-points): 3.0 min on 4 vCPUs (Intel Xeon).", "r²SCAN single point with electric field gradients on a coarser k-mesh as a check (28 atoms, 105 k-points): 3.1 min on 4 vCPUs (Intel Xeon).", "r²SCAN single point (28 atoms, 140 k-points): 55 s on 16 vCPUs (Intel Xeon).", "Together these used 39 vCPU-minutes."]}}